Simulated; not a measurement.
{"fragment": "CH2CHCH", "formula": "C3H4", "covered_by": "Si*, 16 in the cell, or 10.1 a nm²", "face": "MnP-type RhSi(011)", "about": "Part of a network of reactions for the thermal atomic layer deposition of RhSi on itself. The slab was cut from the crystal at rev-vdW-DF2's lattice (a = 5.570, b = 3.107, c = 6.393 Å), and is 7.0 Å thick, with its lowest 50% of atoms held and Si outermost. In rev-vdW-DF2 it had the lowest surface energy of 38 endings of 9 low-index faces that aren't polar, each in its smallest cell, at chemical potentials midway between those of the film's equilibria with its two neighbouring solids. In rev-vdW-DF2's tests of this slab with Cl, CO and an adatom, a finer k-mesh than the energies' moved an energy of adsorption by up to 0.02 eV (1.2%), and more held layers by 0.05 eV (3.8%), where the percentages are of those energies' mean size. The film is taken to be this form of the crystal, though it may grow in another, or be amorphous.", "method": "Plane-wave PAW DFT in our DFT code. rev-vdW-DF2 made the structures and vibrations, from starts that learned potentials proposed, and r²SCAN+rVV10, optB88-vdW and RPBE are single points on those structures. optB88-vdW is close kin to rev-vdW-DF2, so their agreement shows little. RPBE has no dispersion, so it binds large fragments too weakly, to the slab and to each other. A star marks what is adsorbed. Energies are electronic, with no zero-point energy unless they say so. PET-MAD ran with D3 dispersion. The slab is Rh48Si48, with its lowest 48 atoms held, in a cell of 1.58 nm² by 25 Å, with a dipole correction. Its k-mesh is 2×2 shifted for structures and 2×2 shifted for energies, which are extrapolated from a Gaussian smearing of 0.2 eV. Each energy had a search for lower electronic states. rev-vdW-DF2's also tested for a magnet, and the other methods have spin only where it found one. In a bond or a structure the slab's atoms are marked (s) and the layer's (l), and z is from the slab's highest atom under the layer alone. Atoms count as bonded within 1.22 times the sum of their covalent radii plus 0.1 Å, and hollows of different stacking aren't told apart. Wavenumbers are with the slab held still, so by the reduced mass the stretch of a bond to one of its atoms is too low, by up to about half where that atom is much the lighter. The layer is held still too, so the stretch of a heavy atom's bond to one of its light atoms can be several times too low. The layer serves as the surface. Its atoms stay near their places in the lowest arrangement found in which all touch the slab, and none of the slab's moves by over about 1.8 Å. Each energy is taken against that layer alone. Whatever the equation names is added to the whole layer. Whether such a layer would form, or last at a process's temperature, isn't tested here.", "the_layer_alone_in_rev-vdW-DF2": {"copies_by_their_bonds": {"Si to 2 Rh and 1 Si": 8, "Si to 1 Rh and 1 Si": 3, "Si to 2 Rh": 2, "Si to 2 Rh and 2 Si": 2, "Si to 3 Rh and 2 Si": 1}, "contacts_of_bonding_length_between_copies": {"Si–Si": 16}}, "known_errors": ["Against 9 binding energies of H, O and small molecules on Ru, Rh and Ir, derived from measurements, the mean absolute error was 0.33 eV (29% of the mean size) in rev-vdW-DF2, 0.49 (43%) in r²SCAN+rVV10, 0.33 (29%) in optB88-vdW and 0.29 (25%) in RPBE. In rev-vdW-DF2, all of them were too strong. RPBE's error is mostly that of NH₃ and two alkanes, which it binds too weakly or not at all. In rev-vdW-DF2, 7 differences between them of over 0.2 eV (0.61 on average) were 25% off, and 100% had the right sign. So rev-vdW-DF2 missed our pass mark (0.2 eV and 25%, with differences under 50% off and 85% right in sign). Trends between faces are barely tested. No measured case had a halogen, a precursor or a large ligand, or was on Mo or a compound.", "That check is of clean faces. Among spectators only two values were checked, water's binding among O on Ru and CO's barrier to burning among O on Rh (with 0.44 of a layer, against the measured 0.5), and the mean absolute error was 0.18 eV (20% of the mean size) in rev-vdW-DF2, 0.33 (37%) in r²SCAN+rVV10, 0.18 (21%) in optB88-vdW and 0.27 (30%) in RPBE. These are too few for a pass.", "A lower arrangement may exist. A fragment that is no step's reactant has seldom had such a start.", "Of 161 random states and tops on covered faces, a search twice as long from another seed found one lower by over 0.1 eV for 29 (18%), by 1.12 eV at most, and only a higher one for 25. It found one for 1 of the 2 that had none.", "In 14 random cases with no spin in the narrower cells, VASP's r²SCAN+rVV10 gave the saddles' heights over their two ends within 0.008 eV of this program's on average (1.0% of their mean size), and 0.04 eV at worst."], "search": "The learned potential PET-MAD relaxed 112 starts, and then 64 changes to the lowest. Another learned potential relaxed the lowest again, with more starts. DFT relaxed 5 of the proposed structures.", "reaction": "3 CH4(g) → CH2CHCH* + 4 H2(g)", "its_energy_eV": {"covered": {"rev-vdW-DF2": 2.05, "r²SCAN+rVV10": 2.26, "optB88-vdW": 2.07, "RPBE": 3.3, "range": "1.25 eV, 52% of their mean size (0.21 eV without RPBE)", "signs": "agree"}, "clean": {"rev-vdW-DF2": 2.56, "r²SCAN+rVV10": 2.8, "optB88-vdW": 2.53, "RPBE": 3.51}}, "rise_from_the_clean_face_eV": {"rev-vdW-DF2": -0.51, "r²SCAN+rVV10": -0.54, "optB88-vdW": -0.46, "RPBE": -0.21, "range": "0.33 eV, 77% of their mean size (0.08 eV without RPBE)", "signs": "agree"}, "in_rev-vdW-DF2": {"bonded": "C to 2 Si; C to 1 Si (×2)", "bonded_on_the_clean_face": "C to 1 Rh and 1 Si; C to 1 Si", "bonds_to_the_slab_Å": {"C1–Si(l)": [1.92, 1.94], "C3–Si(s)": [1.93], "C5–Si(l)": [1.93]}, "own_bonds_Å": {"C1–H2": 1.1, "C1–C3": 1.54, "C3–H4": 1.11, "C3–C5": 1.52, "C5–H6": 1.1, "C5–H7": 1.1}, "bader_charge_e": -2.47, "bader_charges_e": {"C1": -1.28, "H2": 0.03, "C3": -0.6, "H4": -0.01, "C5": -0.64, "H6": 0.01, "H7": 0.02}, "work_function_eV": {"the_layer_alone": 4.69, "with_it": 4.5}, "structure_Å": "C1 0.00 0.00 1.82; H2 -0.29 0.21 2.86; C3 1.13 -1.03 1.65; H4 0.69 -2.04 1.81; C5 2.45 -1.08 2.40; H6 2.99 -0.12 2.43; H7 2.34 -1.46 3.44; Si(l) 0.47 1.60 0.86; Si(l) -1.43 -0.94 0.92; Si(s) 1.50 -0.97 -0.24; Si(l) 3.44 -2.28 1.26"}, "run_times": ["a search for a fragment's layers with the learned potential PET-MAD (132 atoms): 6,828 s on 16 vCPUs (AMD EPYC).", "anneals by molecular dynamics, and relaxations with a learned potential, and not DFT (112 atoms): 118 s on one shared H100.", "relaxations with a learned potential, and not DFT, 2 runs (112 to 119 atoms): 1 to 28 s each on one shared H100.", "rev-vdW-DF2 relaxation of a slab in our DFT code, 10 runs (112 to 119 atoms): 107 to 546 s each on 16 vCPUs (AMD EPYC, Intel Xeon).", "rev-vdW-DF2 single point on a slab in our DFT code, with a search for lower electronic states, 4 runs (112 to 119 atoms): 72 to 574 s each on 16 vCPUs (AMD EPYC, Intel Xeon).", "a search for a fragment's poses with the learned potential PET-MAD (119 atoms): 1,146 s on 16 vCPUs (Intel Xeon).", "r²SCAN+rVV10 single point on a slab in our DFT code, with a search for lower electronic states, 2 runs (112 to 119 atoms): 227 to 310 s each on 16 vCPUs (AMD EPYC, Intel Xeon).", "optB88-vdW single point on a slab in our DFT code, with a search for lower electronic states, 2 runs (112 to 119 atoms): 51 to 56 s each on 16 vCPUs (AMD EPYC).", "RPBE single point on a slab in our DFT code, with a search for lower electronic states, 2 runs (112 to 119 atoms): 21 to 24 s each on 16 vCPUs (AMD EPYC).", "rev-vdW-DF2 force constants of an adsorbate by finite differences in our DFT code, 2 runs (119 atoms): 510 to 1,581 s each on 16 vCPUs (AMD EPYC, Intel Xeon)."]}